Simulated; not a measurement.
{"formula": "Sr2Ir2Cu", "space_group": "Immm", "property": "relaxed structure and formation energy", "method": {"name": "r²SCAN", "program": "dft", "known_error": "On alloys and other crystals with few anions or none in our tests, it missed measured formation enthalpies by 0.05 eV per atom and volumes by 1.5% on average. Its competing phases and elements may have used one too. Put on one zero, their energies agreed within 0.13 meV per atom in nine of ten, but about one magnetic run in fifty ended in another state."}, "notes": ["A learned potential took the relaxation's first steps, and DFT finished it. No distortion of lower symmetry was looked for, except any that an order of spins or orbitals brings, so the crystal may be unstable against one.", "The values with spin–orbit coupling rest on a further run, with no atom moved. All the others leave it out.", "The hull is built from a list of measured and predicted phases of these elements, in the same method. Most of those were relaxed by a learned potential and then loosely by DFT, which in a few left the potential's cell as it was.", "In our tests the cohesive energies of 22 transition metals missed by 0.4 eV per atom on average, and a compound carries its elements' errors in proportion.", "The states at the Fermi level are averaged over about 0.1 eV.", "The formation energy is relative to fcc Sr (ferromagnetic in r²SCAN, unlike the real metal; the moments lower that metal by about 8 meV per Sr atom), fcc Ir and fcc Cu.", "Our list of phases has no other structure of this formula, so none was compared."], "values": {"formation_energy_eV_per_atom": -0.275, "energy_above_hull_meV_per_atom": 15, "cohesive_energy_eV_per_atom": 4.62, "band_gap_eV": 0.0, "states_at_fermi_level_per_eV_per_atom": 0.29, "unenhanced_sommerfeld_coefficient_mJ_per_K2_per_mol_of_atoms": 0.69, "density_g_per_cm3": 9.28, "volume_Å3_per_atom": 22.32, "magnetic_order": "none", "formation_energy_with_spin_orbit_eV_per_atom": -0.269, "band_gap_with_spin_orbit_eV": 0.0, "states_at_fermi_level_with_spin_orbit_per_eV_per_atom": 0.34, "dimensions_of_bonding": 3, "is_polar": false, "nearest_neighbours_Å": {"Ir–Ir": 2.48, "Ir–Cu": 2.63, "Sr–Cu": 3.12}, "neighbours": {"Sr": "4 Cu (2 at 3.12 and 2 at 3.76 Å), 6 Ir (4 at 3.19 and 2 at 3.25 Å) and 5 Sr (4 at 3.60 and 1 at 3.68 Å)", "Ir": "2 Ir at 2.48 and 2.58 Å, 2 Cu at 2.63 Å and 6 Sr (4 at 3.19 and 2 at 3.25 Å)", "Cu": "4 Ir at 2.63 Å and 8 Sr (4 at 3.12 and 4 at 3.76 Å) [distorted icosahedron]"}, "lowest_mixture_of_other_formulas": [{"formula": "SrIr", "space_group": "P6_3/mmc", "share_of_atoms": 0.739, "formation_energy_eV_per_atom": -0.361, "structure_is_by_analogy": true}, {"formula": "SrCu13", "space_group": "Fm-3c", "share_of_atoms": 0.215, "formation_energy_eV_per_atom": -0.031, "structure_is_by_analogy": true}, {"formula": "SrIr2", "space_group": "P4_132", "share_of_atoms": 0.046, "formation_energy_eV_per_atom": -0.379, "structure_is_from": "our own calculations"}], "energy_above_that_mixture_meV_per_atom": 15}, "structure": {"cell": {"a": 4.583, "b": 5.055, "c": 9.634}, "sites": [["Sr", "4i", 0, 0, 0.3093], ["Ir", "4g", 0, 0.255, 0], ["Cu", "2b", 0, 0.5, 0.5]], "relaxed_in": "r²SCAN", "before_relaxation": {"source": "a calculated one from the Alexandria database", "space_group": "Immm", "cell": {"a": 4.626, "b": 5.105, "c": 9.654}, "sites": [["Sr", "4i", 0, 0, 0.3088], ["Ir", "4g", 0, 0.2553, 0], ["Cu", "2b", 0, 0.5, 0.5]]}}, "notes_on_the_results": {"notes": ["The relaxed crystal is itself among the listed phases, one from Alexandria.", "No lower state came from starting with parallel spins."]}, "run_times": {"relaxation_and_ground_state": ["The learned potential PET-MAD, first guess at the structure, which DFT may not use (5 atoms): 13 s on 4 vCPUs (AMD EPYC).", "r²SCAN single point, 5 runs (5 atoms): from 5 s (300 k-points, light settings) to 18 s (300 k-points, spin-polarised, light settings) on 4 vCPUs, summing to 53 s.", "r²SCAN relaxation (5 atoms, 320 k-points, 6 steps): 16 s on 4 vCPUs (AMD EPYC).", "r²SCAN single point with band energies (5 atoms, 432 k-points, bands at 326 k-points): 14 s on 4 vCPUs (AMD EPYC 9R45).", "r²SCAN single point with density of states (5 atoms, 243 k-points, 1,944-point k-mesh for the density of states): 19 s on 4 vCPUs (Intel Xeon 6975P-C).", "r²SCAN+SOC single point with density of states (5 atoms, 243 k-points, 1,944-point k-mesh for the density of states): 4 s on one H100 GPU.", "Together these used 7.7 vCPU-minutes and 4 s of an H100."]}}